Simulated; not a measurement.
{"formula": "TiO2", "space_group": "I4_1/amd", "property": "a dopant's or impurity's charge states, levels and formation energy", "of": {"defect": "interstitial As"}, "series": ["Guests between the atoms in TiO2 (I4_1/amd)", "As between the atoms in different crystals"], "results": {"r²SCAN": {"method": {"name": "r²SCAN supercell at one k-point, searched from several starting structures in PBEsol, corrected for its size, and set against HSE06's band edges, with the energies of the states that are stable or nearly so from a larger supercell of 144 atoms", "program": "VASP 6.6.1 for the supercells and the alignment of the band edges, and our DFT code for the host's permittivities, gap in HSE06 and competing phases, with our own scripts for the search, the relaxations and the size correction", "known_error": "As it's run here, against 10 measured levels of interstitials (all in Si or Ge), this method was 0.08 eV off on average, or 7% of the gap (18% at worst), where guessing mid-gap is 27% off. Any that it didn't find in the gap (2) count as at its edge. That passed our mark. The tests of the method as it's run here weren't blind: the calculation, and our rules for which values count, were refined after results on those cases had been seen, though nothing was fitted to them. Formation energies were checked only for 8 interstitial 3d metals in Si, and were 0.43 eV (16%) from measured ones on average, and mostly too low.", "formation_energies": "They are VASP's, all lowered by 0.39 eV, which is our DFT code's difference from it on single points at a charge of +5, each with its own elements. That is because VASP's PAW files here are lighter. The codes' difference can change with the guest's valence and bonds, so at another charge most of that shift may not apply."}, "values": {"host_band_gap_in_HSE06_eV": 3.63, "stable_charges": [5, 3, 2], "further_charges_may_be_stable": true, "transition_levels": [{"charges": "+5/+3", "above_valence_band_eV": 2.91, "below_conduction_band_eV": 0.72}, {"charges": "+3/+2", "above_valence_band_eV": null, "below_conduction_band_eV": null}], "formation_energy_with_fermi_level_at_valence_band_top_eV": {"+5": -11.49, "+3": -5.67, "+2": null}, "formation_energy_with_fermi_level_in_mid_gap_eV": -2.41, "growth_for_these_energies": {"favours_the_defect": "most", "chemical_potentials_from_elements_at_0_K_eV": {"As": 0.0}, "in_equilibrium_with": ["elemental As"]}}, "bader_charges": {"method": "Bader's partition of r²SCAN's density in our DFT code, on VASP's structures and spins, in units of e. They are usually much smaller than formal charges.", "by_the_cell's_charge": {"+5": {"guest": 2.9, "nearest_neighbours": [{"element": "O", "count": 5, "mean_charge": -1.25, "in_the_perfect_crystal": -1.19}]}, "+3": {"guest": 1.81, "nearest_neighbours": [{"element": "O", "count": 4, "mean_charge": -1.25, "in_the_perfect_crystal": -1.19}]}, "+1": {"guest": 0.94, "nearest_neighbours": [{"element": "O", "count": 3, "mean_charge": -1.23, "in_the_perfect_crystal": -1.19}]}}}, "second_code": {"method": "Our DFT code repeated the stable states in r²SCAN as single points on VASP's structures and spins, with its own PAW files and its own energies of the elements. It then searched each for a lower electronic state, with the spin free and the atoms held. The structures, the band edges, any change in a larger supercell and any hydrogen-like estimate are taken from the first calculation, so those aren't checked.", "formation_energy_from_the_elements_in_mid_gap": {"dft_eV": -2.42, "difference_as_percent": -19.3}, "search_by_charge": {"+5": "It found no state more than 0.05 eV lower.", "+3": "It found no state more than 0.05 eV lower.", "+1": "It found no state more than 0.05 eV lower."}}}, "HSE06": {"method": {"name": "HSE06 supercell at one k-point, with the atoms relaxed from where r²SCAN left them after a search in PBEsol, and also from where the other hybrid did, and corrected for its size, with r²SCAN's changes of energy in a larger supercell of 144 atoms", "program": "Our DFT code, after the semilocal runs in VASP 6.6.1, with our own scripts for the search, the relaxations and the size correction", "known_error": "As it's run here, against 9 measured levels of interstitials (all in Si or Ge), this method was 0.13 eV off on average, or 12% of the gap (28% at worst), where guessing mid-gap is 26% off. Any that it didn't find in the gap (2) count as at its edge. That missed our pass mark, since it lacked over a fifth of the levels. It gave no value for 1 more. The tests of the method as it's run here weren't blind: the calculation, and our rules for which values count, were refined after results on those cases had been seen, though nothing was fitted to them."}, "values": {"host_band_gap_eV": 3.67, "stable_charges": null, "transition_levels": [{"charges": "+5/+3", "above_valence_band_eV": null, "below_conduction_band_eV": null}, {"charges": "+3/+2", "above_valence_band_eV": null, "below_conduction_band_eV": null}, {"charges": "+2/+1", "above_valence_band_eV": null, "below_conduction_band_eV": null}, {"charges": "+1/0", "above_valence_band_eV": null, "below_conduction_band_eV": null}]}}, "DD-RSH-CAM": {"method": {"name": "DD-RSH-CAM supercell at one k-point, with the atoms relaxed from where r²SCAN left them after a search in PBEsol, and also from where the other hybrid did, and corrected for its size, with r²SCAN's changes of energy in a larger supercell of 144 atoms", "program": "Our DFT code, after the semilocal runs in VASP 6.6.1, with our own scripts for the search, the relaxations and the size correction", "known_error": "As it's run here, against 9 measured levels of interstitials (all in Si or Ge), this method was 0.23 eV off on average, or 20% of the gap (54% at worst), and mostly too high, where guessing mid-gap is 26% off. Any that it didn't find in the gap (2) count as at its edge. That missed our pass mark, since it lacked over a fifth of the levels. It gave no value for 1 more. The tests of the method as it's run here weren't blind: the calculation, and our rules for which values count, were refined after results on those cases had been seen, though nothing was fitted to them."}, "values": {"host_band_gap_eV": 4.66, "stable_charges": null, "transition_levels": [{"charges": "+5/+3", "above_valence_band_eV": null, "below_conduction_band_eV": null}, {"charges": "+3/0", "above_valence_band_eV": null, "below_conduction_band_eV": null}]}}}, "formation_energy_from_the_elements_in_mid_gap": {"about": "The guest comes from its element at 0 K, and any atom that it replaces returns to its own, so no compound limits their chemical potentials. The Fermi level is in the middle of HSE06's gap, and each method has its own lowest charge there. The elements have r²SCAN's structures and magnetic orders in each method, but for weak moments and moves worth under 0.05 eV, and any change that r²SCAN found in a larger supercell is added in each. Unless it's noted otherwise, the r²SCAN and rev-vdW-DF2 values are VASP's, shifted by our DFT code's difference from it on single points in r²SCAN. The HSE06 value comes from the same code and supercells as its levels, with no dispersion forces. The rev-vdW-DF2 value comes from single points in VASP on r²SCAN's structures and spins, at each charge within 0.5 eV of the lowest in r²SCAN. HSE06's and rev-vdW-DF2's formation energies haven't been checked against measurements. The shift of VASP's values is 0.39 eV downwards.", "r²SCAN": {"program": "VASP, shifted towards our DFT code", "charge": 5, "energy_eV": -2.42}, "HSE06": {"program": "our DFT code", "charge": 5, "energy_eV": -3.27, "by_charge_with_fermi_level_at_valence_band_top_eV": {"+5": -12.46}}, "rev-vdW-DF2": {"program": "VASP, shifted towards our DFT code", "charge": 5, "energy_eV": -1.94}, "agreement": {"on_the_sign": "they agree", "spread_eV": 1.33, "spread_as_percent_of_the_mean_size": 52}}, "explaining_quantities": {"about": "These are for the first supercell, and the charges that came out stable, except those whose energy is only an estimate. Each functional relaxes from the last one's structure, and stops once it's predicted to gain under 8 meV more (16 in r²SCAN, after its first step), so distances may be a few hundredths of an Å off its own minimum, or still the last one's. One k-point can split bonds that should be equal, by as much as 6% for a soft centre in a narrow gap, and so a splitting of that size doesn't show a real distortion. A guest's move off its site may be false too. Orbitals are Kohn–Sham ones at the supercell's one k-point, which misses the band edges, and count from that functional's own valence-band top with no correction for the cell's charge, so they aren't transition levels. The nearest atoms needn't all be bonded.", "host_band_edges_on_r²SCAN's_structure_with_the_mean_potentials_aligned": {"r²SCAN": {"valence_band_top_eV": 0.0, "conduction_band_bottom_eV": 2.51}, "HSE06": {"valence_band_top_eV": -0.63, "conduction_band_bottom_eV": 3.0}}, "host_static_permittivity_in_r²SCAN_principal_values": [27.2, 58.1, 58.1], "r²SCAN": {"moments_and_shares": "within VASP's atomic spheres", "by_charge": {"+5": {"nearest_atoms_Å": {"O": [1.72, 1.75, 1.75, 1.8, 1.8]}, "largest_move_of_a_host_atom_Å": 0.67, "the_cell's_moment_μB": 0, "highest_filled_orbital": {"eV": -0.08, "percent_on_the_guest": 0}, "lowest_empty_orbital": {"eV": 2.95, "percent_on_the_guest": 0}}, "+3": {"nearest_atoms_Å": {"O": [1.81, 1.81, 1.97, 1.99]}, "largest_move_of_a_host_atom_Å": 0.29, "the_cell's_moment_μB": 0, "highest_filled_orbital": {"eV": 1.09, "percent_on_the_guest": 26}, "lowest_empty_orbital": {"eV": 2.96, "percent_on_the_guest": 0}}, "+1": {"is_settled": false, "nearest_atoms_Å": {"O": [1.83, 1.96, 2.14, 2.48]}, "largest_move_of_a_host_atom_Å": 0.52, "the_cell's_moment_μB": 0, "highest_filled_orbital": {"eV": 2.14, "percent_on_the_guest": 26}, "lowest_empty_orbital": {"eV": 2.99, "percent_on_the_guest": 0}}}}, "HSE06": {"moments_and_shares": "Hirshfeld's and Voronoi's, in our DFT code", "by_charge": {"+5": {"is_settled": false, "nearest_atoms_Å": {"O": [1.71, 1.74, 1.74, 1.79, 1.79]}, "largest_move_of_a_host_atom_Å": 0.69, "the_cell's_moment_μB": 0, "highest_filled_orbital": {"eV": -0.06, "percent_on_the_guest": 0}, "lowest_empty_orbital": {"eV": 4.18, "percent_on_the_guest": 0}}, "+3": {"is_settled": false, "nearest_atoms_Å": {"O": [1.79, 1.79, 1.96, 1.98]}, "largest_move_of_a_host_atom_Å": 0.32, "the_cell's_moment_μB": 0, "highest_filled_orbital": {"eV": 1.42, "percent_on_the_guest": 29}, "lowest_empty_orbital": {"eV": 4.18, "percent_on_the_guest": 0}}}}, "DD-RSH-CAM": {"moments_and_shares": "Hirshfeld's and Voronoi's, in our DFT code", "by_charge": {"+5": {"is_settled": false, "nearest_atoms_Å": {"O": [1.7, 1.73, 1.73, 1.79, 1.79]}, "largest_move_of_a_host_atom_Å": 0.71, "the_cell's_moment_μB": 0, "highest_filled_orbital": {"eV": -0.07, "percent_on_the_guest": 0}, "lowest_empty_orbital": {"eV": 5.16, "percent_on_the_guest": 0}}, "+3": {"is_settled": false, "nearest_atoms_Å": {"O": [1.78, 1.78, 1.95, 1.96]}, "largest_move_of_a_host_atom_Å": 0.33, "the_cell's_moment_μB": 0, "highest_filled_orbital": {"eV": 1.6, "percent_on_the_guest": 32}, "lowest_empty_orbital": {"eV": 5.15, "percent_on_the_guest": 0}}, "0": {"is_settled": false, "nearest_atoms_Å": {"O": [1.86, 2.05, 2.06, 2.44]}, "largest_move_of_a_host_atom_Å": 0.48, "the_cell's_moment_μB": 1, "moment_on_the_guest_μB": 0.05, "highest_filled_orbital": {"eV": 3.03, "percent_on_the_guest": 36}, "lowest_empty_orbital": {"eV": 5.16, "percent_on_the_guest": 0}}}}}, "structure": {"host": {"relaxed_in": "r²SCAN", "relaxed_by": "our DFT code", "origin_choice": 2, "cell": {"a": 3.778, "c": 9.58}, "sites": [["Ti", "4a", 0, 0.75, 0.125], ["O", "8e", 0, 0.25, 0.0823]], "starting_structure": "a measured one from the Crystallography Open Database"}, "defect_in_r²SCAN": {"supercell_vectors_Å": [[0.0, 0.0, 9.58], [-7.555, 7.555, 0.0], [-9.444, -1.889, 4.79]], "the_16_nearest_atoms_from_the_guest_by_charge_Å": {"+5": [["O", 0.0, 0.0, -1.72], ["O", 0.01, -1.62, 0.65], ["O", 0.0, 1.62, 0.65], ["O", -1.79, 0.0, 0.12], ["O", 1.79, -0.01, 0.12], ["Ti", 2.07, -0.03, -2.01], ["Ti", -2.07, 0.02, -2.02], ["Ti", 2.08, 2.04, 0.4], ["Ti", -2.08, -2.05, 0.39], ["Ti", -2.09, 2.06, 0.41], ["Ti", 2.09, -2.06, 0.41], ["O", 1.99, 1.87, -1.54], ["O", -1.99, -1.87, -1.54], ["O", 0.01, 0.0, 3.14], ["O", -2.01, 1.89, -1.54], ["O", 2.01, -1.89, -1.54]], "+3": [["O", 1.6, 0.01, 0.85], ["O", -1.6, 0.01, 0.84], ["O", 0.0, -1.96, 0.26], ["O", -0.01, 1.97, 0.24], ["O", -0.08, 0.01, -2.57], ["Ti", -0.01, -1.91, -2.05], ["Ti", -0.01, 1.94, -2.04], ["Ti", 1.97, 2.06, 0.53], ["Ti", -1.99, -2.05, 0.52], ["Ti", 1.98, -2.07, 0.52], ["Ti", -1.99, 2.09, 0.52], ["O", 1.82, 1.84, -1.46], ["O", -1.84, -1.84, -1.46], ["O", 1.82, -1.86, -1.47], ["O", -1.85, 1.91, -1.47], ["O", -0.01, 0.02, 3.18]], "+1, not settled": [["O", 1.74, -0.07, -0.57], ["O", -0.01, -1.95, -0.07], ["O", 0.12, 2.14, 0.09], ["O", -2.36, -0.29, -0.73], ["Ti", -1.89, 1.79, -0.36], ["Ti", 0.09, 1.65, 2.11], ["O", 0.32, -0.17, 2.79], ["Ti", 2.03, 1.99, -0.29], ["Ti", 0.03, -1.96, 2.14], ["O", -1.81, 1.58, 1.64], ["Ti", 2.0, -2.19, -0.32], ["O", 0.01, -0.2, -2.97], ["Ti", -2.06, -2.14, -0.34], ["O", 1.97, 1.75, 1.69], ["O", -1.85, -1.92, 1.63], ["O", 1.89, -2.08, 1.65]]}}}, "notes": {"on all the methods": ["Charges from +5 to −3 were calculated, in a supercell of 72 atoms whose images lie 9.6 Å apart. There, at one mean-value k-point, away from Γ, VASP relaxed 73 defect structures with PBEsol, and then, with r²SCAN, the best at each charge that the defect held. A relaxation stops, often at its first step in the second functional, once it is predicted to gain under 4 meV more in the first or 8 meV in the second (16 after its first step), and that gain is counted. One that runs out of steps may have up to 50 meV left. The size correction (after Kumagai and Oba) uses a static permittivity of 27 to 58 by axis. Of the structures in PBEsol, 36 began from random places, at charges of +5, +3 and +1, and nine of these came to no usable end. Where PBEsol left other forms near the best there, the lowest few were relaxed in r²SCAN too. Last, four in PBEsol began from the best structure of a nearby charge. That stage, with its finds carried to nearby charges, lowered the first supercell's own state by 0.16 eV at +1.", "Only its likeliest places and some random ones were calculated, so a lower one may have been missed.", "A guest that takes a host atom's site, and leaves that atom between the others, can count as this defect too, but the search often misses such forms. The values aren't compared with those of the two as separate defects, which may cost less.", "Only the nearest neighbours are listed, so longer bonds may be left out.", "Every value leaves out spin–orbit coupling, which in r²SCAN hardly changes the host's gap.", "The host was relaxed with its symmetry kept. On a coarser k-mesh that both codes took, VASP's gap with the supercell's PAW files differs from our DFT code's in HSE06 by −0.082 eV (−2.3%), and in DD-RSH-CAM by −0.095 eV (−2.1%). The conduction-band bottom is set by our DFT code's gap, so depths below it from VASP's cells would change by as much against VASP's own.", "DD-RSH-CAM's share of exact exchange comes from the electronic permittivity in r²SCAN, and wasn't made self-consistent. Fitted to the screening in the random-phase approximation on r²SCAN's bands, its inverse range is 1.39 Å⁻¹.", "The search can still miss a lower structure. In 91 settled defects of a random sample, twelve further random starting structures at each charge that they held lowered the least energy at some Fermi level by over 0.1 eV in 11, in r²SCAN's first supercell. The median of those falls was 0.4 eV (17% of the gap), and the largest 1.9 eV. Counting unstable charges too, 27 of 424 states fell by over 0.1 eV. This record's values include no such further random structures.", "At a charge of +1, the stage with random starts replaced the search's earlier state, for a gain of under 0.5 eV. That earlier state didn't go on to any larger supercell or hybrid, where it could be the lower. ", "To scale any error here, 0.1 eV is 2.8% of this crystal's gap in HSE06. The tests and other runs of ours that the methods' notes cite mostly used earlier builds of the programs."], "on r²SCAN": ["Aligned by the mean electrostatic potential, HSE06's valence-band top lies 0.63 eV below r²SCAN's, and its conduction-band bottom 0.49 eV above r²SCAN's, whose gap is 2.51 eV with the supercell's settings. Unless it is said below, a deep level stays put while those edges move, so its depth changes by that edge's shift.", "With r²SCAN, VASP also relaxed the states that are stable or nearly so in a larger supercell, of 144 atoms whose images lie 12.2 Å apart, and corrected them likewise. That changed their energies by +0.21 eV at +5, +0.14 eV at +4, +0.12 eV at +3 and +0.01 eV at +1. The results include those changes, while the structures are the first cell's. Any other charge takes the change of the nearest one that was repeated. Counting from the valence-band top, the first cell alone gave (+5/+3) unsettled at 2.95 eV; (+3/+2) not settled; (+2/+1) not settled; (+1/0) not settled. Not all of that is settled. A still larger cell might move the formation energy by up to as much again, either way.", "The level (+5/+3) is where those two charges cross, but the charge +4 may be stable between them, since its electron might trap itself in so polar a crystal, and no distortion that would trap it was calculated. The charge of +3 may not be stable at all, since the state at a charge of +4 may lie lower. The level (+3/+2) isn't settled: at a charge of +2, its electron might trap itself in so polar a crystal, and no distortion that would trap it was calculated. Whatever that state's energy, the charges +3 and +1 cross 3.60 eV above the valence-band top and 0.04 eV below the conduction-band bottom.", "At a charge of +1, it has 3 O at 1.83 to 2.14 Å. At a charge of +3, it has 4 O at 1.81 to 1.99 Å. At a charge of +5, it has 5 O at 1.72 to 1.80 Å.", "At a charge of +5 the correction for the cell's size is 1.8 eV. It takes the charge as a point, and hasn't been tested here at so high a charge, so what rests on that state is less sure than usual.", "These further numbers aren't settled. By r²SCAN's own states, at +5, +4, +3 and +1, (+5/+4) lies 0.18 eV inside the conduction band. With a calculated band mass of 0.63 free-electron masses, a hydrogen-like model would bind the electron at a charge of +2 by roughly 0.038 eV.", "Whether a charge more negative than +2 is stable isn't known, since that turns on an energy that this method can't give.", "These numbers aren't settled, and are only for information. With the Fermi level at the valence-band top, the formation energy came out at −2.08 eV or less at a charge of +2, 1.52 eV at +1 and 5.14 eV at 0. A bound isn't a run's energy, but that of the next charge with a weakly bound carrier added. Counted from the valence-band top, the runs put the level (+1/0) at 3.63 eV.", "With the Fermi level less than 2.30 eV above the valence-band top its energy is below zero, so it would form until it had pushed the Fermi level back.", "The size correction reaches 1.8 eV in the first supercell, so the energy at a charge of +5 is less sure. In such a compound of Ti, HSE06's gap may be too wide as well as too narrow, and the levels' depths err with it. The edges' error also passes into the formation energies of charged states, and of those with a shallow or localised carrier.", "The chemical potentials rest on energies at 0 K in r²SCAN, by our DFT code, of the elements, the host and any competing phases, each relaxed within its symmetry and searched for lower magnetic states in small cells. Those phases were picked from lists of known and predicted crystals by earlier calculations and learned potentials' estimates, so one may have been missed. Unmeasured cells that seem to be only the host with a little of the guest weren't counted."], "on HSE06": ["Our DFT code then relaxed the perfect cell and six of the defect's structures in HSE06, on the same lattice. The perfect cell's atoms moved by up to 0.01 Å, which gained 0.06 eV, and the defect's structures were given the same moves beforehand. The valence-band top and the gap of 3.67 eV are HSE06's by our DFT code for the crystal's own cell, whose atoms were relaxed likewise, but on a k-mesh and with its symmetry kept. That widened the gap by 0.04 eV.", "At each structure's end our DFT code searched for a lower electronic state, with the net spin free. The atoms were held in that search, so it can miss a state that is lower only once they have moved. For the states that count it found none more than 0.03 eV lower.", "At a charge of +1 the defect was also relaxed from the structure and spin that it has in DD-RSH-CAM, which gave no clearly lower state that it holds tightly.", "With r²SCAN, VASP also relaxed the states that are stable or nearly so in a larger supercell, of 144 atoms whose images lie 12.2 Å apart, and corrected them likewise. That changed their energies by +0.21 eV at +5, +0.14 eV at +4, +0.12 eV at +3 and +0.01 eV at +1. HSE06 wasn't run in that cell, and its energies at those charges are given the same changes. Any other charge takes the change of the nearest one that was repeated.", "As the Fermi level rises through the gap, the defect's charge seems to go from +5 to +3, then +2, then +1, then 0. (+5/+3) isn't settled: at a charge of +4, its electron might trap itself in so polar a crystal, and no distortion that would trap it was calculated. Whatever that state's energy, the charges +5 and +3 cross 3.25 eV above the valence-band top and 0.42 eV below the conduction-band bottom. The charge of +3 may not be stable at all, since the state at a charge of +4 may lie lower. (+3/+2) isn't settled: at a charge of +2, its electron might trap itself in so polar a crystal, and no distortion that would trap it was calculated. (+2/+1) isn't settled: at a charge of +2, its electron might trap itself in so polar a crystal, and no distortion that would trap it was calculated. (+1/0) isn't settled: at a charge of +1, a further electron may well be held like the one before it, but this method can't show by how much. It isn't known whether the defect can turn negative.", "Counting from the valence-band top, the study from r²SCAN's energies, in HSE06's gap of 3.63 eV on r²SCAN's structure, has (+5/+3) unsettled at 2.91 eV; (+3/+2) not settled; (+2/+1) not settled; (+1/0) shallow, under 0.01 eV from the conduction-band bottom by a hydrogen-like model. Not all of that study's levels are settled.", "At a charge of +3, it has 4 O at 1.79 to 1.98 Å. At a charge of +5, it has 5 O at 1.71 to 1.79 Å.", "At a charge of +1 it can rearrange, but the best such structure that was found misses being stable by 0.50 eV where it comes nearest: it has 3 O at 1.80 to 2.14 Å.", "The defect's own relaxation in HSE06 gained 0.06 eV at +5, 0.07 eV at +4, 0.06 eV at +3, 0.08 eV at +1 and 0.37 eV at 0.", "At a charge of +5 the correction for the cell's size is 0.3 eV. It takes the charge as a point, and hasn't been tested here at so high a charge, so what rests on that state is less sure than usual.", "These further numbers aren't settled. By HSE06's own states, at +5, +4, +3, +1 and 0, (+1/0) lies 0.14 eV inside the conduction band, and (+5/+4) lies 0.62 eV inside the conduction band.", "In such a compound of Ti, HSE06's gap may be too wide as well as too narrow, and the levels' depths err with it."], "on DD-RSH-CAM": ["Our DFT code then relaxed the perfect cell and six of the defect's structures in DD-RSH-CAM, on the same lattice. The perfect cell's atoms moved by up to 0.02 Å, which gained 0.19 eV, and the defect's structures were given the same moves beforehand. The valence-band top and the gap of 4.66 eV are DD-RSH-CAM's by our DFT code for the crystal's own cell, whose atoms were relaxed likewise, but on a k-mesh and with its symmetry kept. That widened the gap by 0.09 eV. DD-RSH-CAM's share of exact exchange falls from 100% at short range to 17% at long range, which is the inverse of the crystal's electronic permittivity, and is half way between at 0.3 Å. Where a band edge is made of d levels whose shell isn't full, DD-RSH-CAM's gap can be far too wide: by 1 to 3 eV in the monoxides from MnO to NiO (Liu et al., 2020, J. Phys.: Condens. Matter 32, 015502). In our tests it is 0.7 eV too wide in TiO₂, whose shell is empty, and in LiCoO₂, whose cobalt has no moment, it is 6.5 eV where HSE06 gives 4.2.", "At each structure's end our DFT code searched for a lower electronic state, with the net spin free. The atoms were held in that search, so it can miss a state that is lower only once they have moved. For the states that count it found none more than 0.03 eV lower.", "At a charge of +1 the defect was also relaxed from the structure and spin that it has in HSE06, which gave no clearly lower state that it holds tightly.", "With r²SCAN, VASP also relaxed the states that are stable or nearly so in a larger supercell, of 144 atoms whose images lie 12.2 Å apart, and corrected them likewise. That changed their energies by +0.21 eV at +5, +0.14 eV at +4, +0.12 eV at +3 and +0.01 eV at +1. DD-RSH-CAM wasn't run in that cell, and its energies at those charges are given the same changes. Any other charge takes the change of the nearest one that was repeated.", "As the Fermi level rises through the gap, the defect's charge seems to go from +5 to +3, then 0. (+5/+3) isn't settled: at a charge of +4, its electron might trap itself in so polar a crystal, and no distortion that would trap it was calculated. Whatever that state's energy, the charges +5 and +3 cross 3.89 eV above the valence-band top and 0.77 eV below the conduction-band bottom. The charge of +3 may not be stable at all, since the state at a charge of +4 may lie lower. (+3/0) isn't settled: at a charge of +2, its electron might trap itself in so polar a crystal, and no distortion that would trap it was calculated. Whatever that state's energy, the charges +3 and +1 cross 4.53 eV above the valence-band top and 0.13 eV below the conduction-band bottom. The charge of 0 may not be stable at all, since the state at a charge of +2 may lie lower. No negative state was found to be stable in the gap.", "Counting from the valence-band top, the study from r²SCAN's energies, in HSE06's gap of 3.6 eV, has (+5/+3) unsettled at 2.91 eV; (+3/+2) not settled; (+2/+1) not settled; (+1/0) shallow, under 0.01 eV from the conduction-band bottom by a hydrogen-like model. Not all of that study's levels are settled.", "At a charge of 0, with one unpaired electron and 76% of the atoms' spin on one Ti, it has 3 O at 1.86 to 2.06 Å. At a charge of +3, it has 4 O at 1.78 to 1.96 Å. At a charge of +5, it has 5 O at 1.70 to 1.79 Å, and one O atom has moved 0.7 Å towards it.", "The defect's own relaxation in DD-RSH-CAM gained 0.15 eV at +5, 0.16 eV at +4, 0.13 eV at +3, 0.17 eV at +1 and 0.78 eV at 0.", "The following capture's numbers are only for information, and aren't settled, since one of its two states isn't counted as stable. At a charge of 0 the defect can capture a hole from the valence-band top, which frees 4.19 eV. The atoms then move, by 2.9 amu^½ Å in mass-weighted distance, and give 0.98 eV to phonons, so the emission peaks at 3.21 eV. Of that relaxation, 0.31 eV is the correction for the cell's size, mostly for the ions' polarisation beyond it. The motion and its forces are only those within the cell. By the forces that set off that motion, the phonons' mean energy is 77 meV, and so the Huang–Rhys factor is 13. That makes the band 0.65 eV wide at half its height in the cold, and 0.68 eV at 300 K. The two states' parabolas cross 2.6 eV up, which is the classical barrier to capture without light. Any error in DD-RSH-CAM's gap passes into these energies. This capture is at the level (+1/0), 4.19 eV above the valence-band top and 0.47 eV below the conduction-band bottom. That isn't among the levels above, since the state at a charge of +1 misses being stable by 0.23 eV where it comes nearest. In that state, it has 3 O at 1.80 to 2.09 Å.", "At a charge of +5 the correction for the cell's size is 0.4 eV. It takes the charge as a point, and hasn't been tested here at so high a charge, so what rests on that state is less sure than usual.", "These further numbers aren't settled. By DD-RSH-CAM's own states, at +5, +4, +3, +1 and 0, (+3/0) lies 0.24 eV below the conduction-band bottom, and (+5/+4) lies 0.35 eV inside the conduction band."]}, "run_times": ["HSE06 single point, with a search for lower states, in our DFT code (72 atoms): 349 s on 8 vCPUs (AMD EPYC).", "HSE06 relaxation, with a search for lower states, in our DFT code, 7 runs (72 to 73 atoms): 170 to 1,838 s each on 8 vCPUs (AMD EPYC, Intel Xeon).", "HSE06 band edges of the host in our DFT code (6 atoms): 8 s on 16 vCPUs (AMD EPYC).", "HSE06 relaxation of the host's own cell in our DFT code (6 atoms): 70 s on 8 vCPUs (Intel Xeon).", "HSE06 band edges of the host in our DFT code (6 atoms): 18 s on 8 vCPUs (AMD EPYC).", "DD-RSH-CAM single point, with a search for lower states, in our DFT code, 2 runs (72 to 73 atoms): 193 to 396 s each on 8 vCPUs (AMD EPYC).", "DD-RSH-CAM relaxation, with a search for lower states, in our DFT code, 8 runs (72 to 73 atoms): 197 to 3,425 s each on 8 vCPUs (AMD EPYC, Intel Xeon).", "DD-RSH-CAM band edges of the host in our DFT code (6 atoms): 13 s on 16 vCPUs (AMD EPYC).", "DD-RSH-CAM relaxation of the host's own cell in our DFT code (6 atoms): 35 s on 8 vCPUs (AMD EPYC).", "DD-RSH-CAM band edges of the host in our DFT code (6 atoms): 32 s on 8 vCPUs (AMD EPYC).", "HSE06 single point of a reference in our DFT code (2 atoms): 57 s on 8 vCPUs (AMD EPYC).", "r²SCAN single point, with a search for lower states, in our DFT code, 4 runs (72 to 73 atoms): 30 to 225 s each on 8 vCPUs (AMD EPYC, Intel Xeon).", "r²SCAN single point of a reference in our DFT code (2 atoms): 6 s on 8 vCPUs (AMD EPYC)."]}